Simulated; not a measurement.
{"formula": "CdZn3O4", "space_group": "Pmn2_1", "property": "point defect", "of": {"defect": "In on Cd's site"}, "method": {"name": "HSE06 supercell at one k-point, with the atoms held where r²SCAN left them after a search in PBEsol, and corrected for its size", "program": "VASP 6.6.1, with our DFT code for the band gap and the permittivities, and pydefect 0.10.1 for the correction"}, "notes": ["Charges from +1 to −1 were calculated, in a supercell of 64 atoms whose images lie 10.3 Å apart. There, at one mean-value k-point, away from Γ, VASP relaxed ten defect structures with PBEsol, and then, with r²SCAN, the best at each charge that the defect held. A relaxation stops, often at its first step in the second functional, once it is predicted to gain under 4 meV more in the first or 8 meV in the second, and that gain is counted. One that runs out of steps may have up to 50 meV left. The size correction (after Kumagai and Oba) uses a static permittivity of 9.7 to 10.6 by axis.", "Only the nearest neighbours are listed, so longer bonds may be left out.", "A shallow level's depth isn't the hybrid's own, since the model takes its mass and permittivity from the study in r²SCAN.", "The remaining notes are on the crystal's structure and ground state.", "The gap of an oxide of Zn, Cd, In or tetravalent Sn in r²SCAN is often half the real one."], "caution": "Some of these results are doubtful; see the notes after them.", "structure": {"cell": {"a": 6.657, "b": 5.757, "c": 5.338}, "sites": [["Cd", "2a", 0, 0.1637, 0], ["Zn", "2a", 0, 0.8226, 0.4986], ["Zn", "4b", 0.2486, 0.3361, 0.5005], ["O", "2a", 0, 0.1585, 0.583], ["O", "2a", 0, 0.8025, 0.129], ["O", "4b", 0.2325, 0.6545, 0.6319]], "relaxed_in": "r²SCAN", "starting_structure": "a calculated one from the Alexandria database"}, "values": {"host_band_gap_eV": 1.99, "stable_charges": [1, 0], "further_charges_may_be_stable": true, "transition_levels": [{"charges": "+1/0", "above_valence_band_eV": 1.96, "below_conduction_band_eV": 0.02, "kind": "shallow donor"}]}, "ground_state": {"method": "r²SCAN", "program": "our DFT code", "energy_above_hull_meV_per_atom": 25, "magnetic_order": "none"}, "notes_on_the_results": {"notes": ["VASP then ran HSE06 on two of the defect's structures and on the perfect cell, with the atoms held. Those are the states that were stable in r²SCAN or might become so, and the hybrid hasn't tested any other charge. The valence-band top is the perfect cell's highest level, moved by r²SCAN's step from its k-point to the true top, and the gap of 2.0 eV is HSE06's by our DFT code.", "As the Fermi level rises through the gap, the defect's charge goes from +1 to 0. (+1/0) is shallow: no deeper state of its electron was found, and a hydrogen-like model with a calculated band mass of 0.17 free-electron masses binds it by roughly 0.023 eV. No negative state was found to be stable in the gap.", "Counting from the valence-band top, the study from r²SCAN's energies, in the same gap, has (+1/0) shallow, about 0.023 eV from the conduction-band bottom by a hydrogen-like model.", "At a charge of +1, it has 4 O at 2.08 to 2.11 Å, where Cd had 4 O at 2.18 to 2.23 Å.", "In HSE06 some of the charge is in a band at a charge of 0, so that state is left out.", "At a charge of −1 the extra electrons spread widely from each of the search's usual starting structures that settled in PBEsol, whose conduction band lies too low. So four distorted starting structures were relaxed again at a k-point where that band lies 1.00 eV higher. None gave a settled structure with those electrons localised in the gap. A DX centre isn't ruled out.", "These further numbers aren't settled. A state at a charge of 0 isn't counted, since some of the charge is in a band. If it is counted, then by HSE06's own states, at +1 and 0, (+1/0) lies 0.57 eV inside the conduction band. The energy of so spread an electron depends on the cell. At its one k-point, the perfect crystal's lowest empty level lies 0.94 eV above the conduction-band bottom, and the electron gains up to 0.16 eV by exchange with itself.", "The remaining notes are on the crystal's structure and ground state.", "Learned potentials relaxed some other structures of this formula and put them higher, and DFT didn't calculate them, so one may still be lower."], "on_the_method": {"known_error": "Twenty donors' levels were 0.13 eV from measured ones on average, but the eight deeper than 0.1 eV were 0.3 off and the worst 1.2."}}, "run_times": {"this_property": ["Our DFT code, r²SCAN single point (16 atoms, 48 k-points): 13 s on 4 vCPUs (Intel Xeon).", "Our DFT code, HSE06 single point (16 atoms, 90 k-points): 2.0 min on 16 vCPUs (Intel Xeon).", "Our DFT code, r²SCAN single point with band energies (16 atoms, 108 k-points, bands at 4 k-points): 26 s on 4 vCPUs (Intel Xeon).", "Our DFT code, r²SCAN DFPT Γ-point phonons, permittivity and Born charges with their ground state (16 atoms, 200 k-points, 990-point k-mesh for the density and further k-points of its own for the field's response): 4.9 min on 16 vCPUs (AMD EPYC).", "pydefect, finite-size charge corrections, 10 runs: 2 to 3 s each on 4 vCPUs (AMD EPYC), summing to 21 s.", "Its runs, timed or not, include those on the perfect crystal, and the semilocal search for the defect's structures."]}}